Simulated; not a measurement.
{"material": "amorphous SiO₂/largely crystalline HfO₂ with an oxide layer of 50% Be and 50% Ge", "family": "dipole layers between amorphous silica and largely crystalline hafnia", "design": {"dopant": "Be", "codopant": "Ge", "share": 50}, "added_cations_1e14_per_cm2": {"Be": 3.63, "Ge": 3.63}, "method": "Learned potentials made this structure. NEP89 quenched the two films, and PET-MAD relaxed them, and then, with every mass set to 25 u, melted the middle of the stack at 5000 K, held it at 3200 K for 4.5 ps, cooled it to 1400 K in 9 ps and then to 100 K, and relaxed it. r²SCAN at 500 eV (PAW, Γ point, dipole correction) then relaxed it for up to 12 steps, towards 0.12 eV/Å. Atoms tagged 0 stayed where the potentials put them, and those tagged 2 moved as one body. The undoped stacks' and crystalline oxides' values were calculated beforehand in the DFT code, with the same PAW files. A threshold shift is the vacuum step of a blank, which is the same stack with a layer of HfO₂, less this stack's.", "check_against_measurements": "This method missed its check: for six elements, differences between mean shifts were 0.32 V off, where 0.25 was allowed and predicting no change gives 0.44. That supports a large change's direction, and not its size. The other quantities are unchecked. No measured shift was compared for Be. No measured shift was compared for Ge.", "limits": "There is no silicon channel, gate metal or fixed charge, and the layer was put at the interface by hand. The potentials have no explicit long-range electrostatics. PET-MAD's energies favour large dipoles more than r²SCAN's do, so it probably exaggerates differences between layers. The slab's free faces can set its gap. The melt's height is fixed by an assumed volume for each oxide, which the added thickness mostly repeats.", "note": "This is one small glass. Its step scatters from glass to glass by 0.6 to 1.2 V, depending on the layer, so only the mean of many is a prediction. A state's shares are as the DFT code divides it among the atoms, and another division would give other shares.", "zero_of_the_shifts": "The blank only adds HfO₂ to HfO₂, which should shift nothing, yet its vacuum step lies 0.26 ± 0.05 V from that of the stack with no layer, for an unknown cause. So the zero of these shifts is unsure by about that much, and those from the blank were mostly more negative than the measured ones.", "threshold_shift_of_all_cells_V": {"mean": 0.158, "standard_error": 0.072, "cells": 126, "mean_from_the_stack_with_no_layer": 0.423}, "r2SCAN": {"vacuum_step_hafnia_less_silica_eV": -1.032, "slab_gap_eV": 3.946, "highest_filled_state_shares": {"Si": 0.0, "O": 0.93, "Hf": 0.06, "Be": 0.0, "Ge": 0.0}, "lowest_empty_state_shares": {"Si": 0.04, "O": 0.6, "Hf": 0.11, "Be": 0.02, "Ge": 0.23}, "threshold_shift_V": -1.273, "largest_force_left_eV_per_angstrom": 0.049, "dopants": {"Be": {"effective_coordination_number": 3.6, "oxygen_bond_angstrom": 1.595, "share_of_its_oxygens_on_Si": 0.23, "share_of_its_oxygens_on_Hf": 0.85}, "Ge": {"effective_coordination_number": 4.03, "oxygen_bond_angstrom": 1.77, "share_of_its_oxygens_on_Si": 0.2, "share_of_its_oxygens_on_Hf": 0.67}}, "Si_O_Si_bridges": 43, "oxygens_on_one_Si": 10, "O_O_bonds": 0}, "structure_from_the_learned_potentials": {"cell_angstrom": [10.5, 10.5, 28.0], "elements": "Si O Si Si Si O O Si O O Si O O O O O Si O Si O O O O Si O Si Si O O O O Si O O O Si Si Si O O O Si Si Si Si O Si O O O O O O Si O O Si O O O O O O O O O Si O O Si O O Hf Hf O O O O Hf O Hf O O O O O O O Hf O O O O Hf Hf O O O Hf Hf O O Hf Hf O O O Hf O O O O O O O Hf Hf O Hf O O O O O O O O Hf O Hf O Hf Hf O O Hf O Hf O Hf O Hf Hf O O Be Be Ge Ge O Be O O Ge O O Be O O O O O Ge O", "tags": "00010100000110000111010101100011010000111011011010101100001101001110101121222121112211121121222212212221221122112221221111221112121121122122111111111111111111111111", "positions_angstrom": [[4.517, 4.554, 5.992], [3.075, 4.313, 6.686], [4.161, 9.939, 6.01], [6.431, 7.156, 13.639], [8.043, 7.101, 6.075], [4.151, 0.67, 10.075], [4.951, 3.144, 5.336], [3.866, 0.668, 8.49], [1.1, 3.578, 8.353], [8.564, 9.489, 8.441], [5.426, 1.963, 6.353], [9.629, 0.171, 10.749], [1.556, 4.519, 11.793], [9.339, 2.092, 8.081], [1.422, 2.11, 6.245], [8.844, 5.83, 5.479], [1.598, 0.598, 6.826], [3.171, 6.298, 16.046], [3.303, 1.147, 11.373], [8.423, 8.137, 10.647], [9.036, 8.365, 6.137], [3.539, 2.727, 11.613], [6.899, 2.22, 6.919], [7.808, 4.709, 12.652], [2.257, 0.732, 8.304], [5.664, 5.954, 11.042], [9.275, 9.336, 9.88], [7.51, 6.721, 7.573], [4.508, 1.939, 7.707], [8.569, 0.456, 6.184], [3.863, 0.305, 12.641], [9.862, 7.373, 10.939], [5.689, 4.797, 7.099], [3.302, 4.358, 13.704], [2.621, 10.382, 5.79], [6.006, 6.187, 7.872], [9.541, 4.578, 6.194], [8.461, 1.982, 6.7], [5.848, 7.206, 12.101], [5.679, 6.244, 9.456], [10.241, 5.903, 10.445], [9.264, 9.726, 6.974], [3.17, 4.216, 12.081], [0.562, 8.294, 13.459], [1.624, 3.633, 6.8], [1.719, 0.922, 11.113], [0.339, 0.481, 11.813], [5.227, 0.574, 5.538], [7.004, 5.048, 11.278], [0.638, 4.596, 5.935], [4.227, 5.228, 11.379], [5.017, 7.252, 7.151], [0.186, 8.454, 9.997], [4.776, 6.463, 16.066], [9.304, 4.631, 7.828], [4.519, 5.859, 5.002], [5.155, 7.275, 5.524], [0.322, 10.137, 7.018], [6.943, 8.504, 14.401], [5.21, 6.577, 14.54], [6.736, 7.377, 5.14], [10.028, 7.451, 12.54], [4.384, 8.617, 5.103], [4.37, 9.854, 7.649], [7.559, 5.96, 13.667], [9.982, 3.382, 10.314], [10.494, 4.553, 11.314], [8.979, 3.137, 5.678], [1.877, 7.379, 13.527], [10.008, 3.449, 8.713], [5.603, 10.36, 17.138], [9.256, 3.242, 14.942], [3.654, 2.877, 21.478], [1.971, 6.812, 18.794], [8.897, 1.466, 20.993], [3.656, 1.504, 22.953], [1.906, 3.994, 21.176], [3.716, 0.202, 18.92], [0.155, 2.88, 21.474], [8.614, 10.252, 16.768], [5.612, 1.109, 18.872], [1.358, 3.819, 15.068], [5.402, 1.466, 20.992], [3.652, 6.764, 22.924], [0.156, 2.439, 19.456], [0.129, 7.448, 19.385], [5.563, 2.761, 17.735], [1.909, 9.251, 21.164], [5.456, 6.587, 18.871], [7.102, 7.855, 19.244], [7.154, 4.325, 22.997], [9.018, 5.161, 17.537], [3.651, 4.322, 22.998], [0.157, 8.134, 21.445], [5.402, 5.472, 22.562], [8.902, 3.992, 21.182], [9.417, 4.568, 12.513], [3.66, 9.56, 22.983], [8.907, 0.21, 22.57], [0.097, 9.565, 16.845], [5.402, 3.992, 21.186], [0.156, 4.325, 22.991], [7.157, 8.131, 21.449], [1.936, 5.746, 14.65], [0.153, 6.764, 22.916], [5.4, 6.719, 20.97], [3.225, 2.791, 19.196], [8.765, 6.776, 18.799], [5.411, 9.249, 21.167], [1.906, 6.724, 20.966], [2.051, 0.151, 17.018], [3.649, 3.71, 16.33], [7.151, 1.506, 22.954], [0.158, 9.562, 22.983], [0.156, 1.506, 22.944], [8.927, 1.209, 18.903], [3.658, 8.132, 21.446], [7.151, 6.765, 22.925], [7.37, 3.858, 17.812], [3.709, 7.949, 19.245], [7.07, 5.372, 19.106], [8.94, 2.592, 17.4], [8.898, 6.721, 20.967], [7.161, 9.561, 22.988], [7.277, 0.16, 19.164], [3.662, 5.418, 18.765], [0.071, 10.456, 18.676], [1.906, 5.472, 22.555], [5.594, 5.336, 16.952], [7.151, 2.878, 21.479], [1.361, 5.003, 17.887], [6.982, 10.029, 15.724], [8.904, 5.472, 22.557], [0.105, 5.877, 15.496], [9.414, 7.79, 17.114], [5.409, 0.21, 22.571], [1.91, 1.468, 20.991], [10.418, 3.971, 16.566], [8.906, 9.249, 21.165], [1.91, 0.21, 22.568], [3.895, 9.567, 15.286], [1.761, 1.269, 18.876], [3.666, 9.358, 17.386], [1.802, 8.247, 17.396], [5.722, 1.086, 14.637], [9.943, 7.19, 15.813], [5.184, 3.688, 16.532], [9.786, 1.688, 14.423], [4.015, 0.499, 14.364], [6.59, 3.544, 15.705], [2.84, 3.291, 14.954], [10.326, 1.69, 12.774], [1.482, 2.54, 17.216], [7.006, 2.416, 14.487], [10.431, 8.457, 14.96], [7.122, 3.263, 13.0], [1.751, 1.371, 16.054], [7.326, 2.662, 19.42], [0.72, 9.751, 12.798], [8.103, 0.98, 14.462], [2.849, 1.701, 14.885], [0.325, 0.785, 15.481], [2.861, 3.984, 17.936], [5.09, 7.722, 17.061]]}, "structure_after_r2SCAN": {"cell_angstrom": [10.5, 10.5, 28.0], "elements": "Si O Si Si Si O O Si O O Si O O O O O Si O Si O O O O Si O Si Si O O O O Si O O O Si Si Si O O O Si Si Si Si O Si O O O O O O Si O O Si O O O O O O O O O Si O O Si O O Hf Hf O O O O Hf O Hf O O O O O O O Hf O O O O Hf Hf O O O Hf Hf O O Hf Hf O O O Hf O O O O O O O Hf Hf O Hf O O O O O O O O Hf O Hf O Hf Hf O O Hf O Hf O Hf O Hf Hf O O Be Be Ge Ge O Be O O Ge O O Be O O O O O Ge O", "tags": "00010100000110000111010101100011010000111011011010101100001101001110101121222121112211121121222212212221221122112221221111221112121121122122111111111111111111111111", "positions_angstrom": [[4.517, 4.554, 5.992], [3.075, 4.313, 6.686], [4.161, 9.939, 6.01], [6.322, 6.937, 13.662], [8.043, 7.101, 6.075], [4.114, 0.606, 10.076], [4.951, 3.144, 5.336], [3.866, 0.668, 8.49], [1.1, 3.578, 8.353], [8.564, 9.489, 8.441], [5.426, 1.963, 6.353], [9.544, 0.029, 10.793], [1.477, 4.433, 11.836], [9.339, 2.092, 8.081], [1.422, 2.11, 6.245], [8.844, 5.83, 5.479], [1.598, 0.598, 6.826], [3.025, 6.066, 16.03], [3.209, 1.002, 11.367], [8.323, 8.017, 10.579], [9.036, 8.365, 6.137], [3.406, 2.586, 11.604], [6.899, 2.22, 6.919], [7.707, 4.512, 12.654], [2.257, 0.732, 8.304], [5.599, 5.804, 11.034], [9.212, 9.229, 9.884], [7.51, 6.721, 7.573], [4.508, 1.939, 7.707], [8.569, 0.456, 6.184], [3.759, 0.142, 12.62], [9.747, 7.245, 10.914], [5.689, 4.797, 7.099], [3.209, 4.153, 13.719], [2.621, 10.382, 5.79], [6.006, 6.187, 7.872], [9.541, 4.578, 6.194], [8.461, 1.982, 6.7], [5.773, 7.031, 12.117], [5.652, 6.166, 9.456], [10.148, 5.773, 10.454], [9.264, 9.726, 6.974], [3.092, 4.076, 12.096], [0.413, 8.1, 13.461], [1.624, 3.633, 6.8], [1.629, 0.738, 11.113], [0.264, 0.31, 11.851], [5.227, 0.574, 5.538], [6.927, 4.877, 11.27], [0.638, 4.596, 5.935], [4.159, 5.071, 11.372], [5.017, 7.252, 7.151], [0.103, 8.323, 9.997], [4.63, 6.224, 16.06], [9.304, 4.631, 7.828], [4.519, 5.859, 5.002], [5.155, 7.275, 5.524], [0.322, 10.137, 7.018], [6.831, 8.283, 14.416], [5.09, 6.357, 14.541], [6.736, 7.377, 5.14], [9.856, 7.314, 12.518], [4.384, 8.617, 5.103], [4.37, 9.854, 7.649], [7.445, 5.739, 13.69], [9.979, 3.278, 10.304], [10.42, 4.437, 11.341], [8.979, 3.137, 5.678], [1.707, 7.156, 13.521], [10.008, 3.449, 8.713], [5.434, 10.136, 17.116], [9.126, 3.046, 14.942], [3.479, 2.579, 21.477], [1.806, 6.551, 18.789], [8.722, 1.168, 20.992], [3.481, 1.207, 22.951], [1.732, 3.697, 21.175], [3.548, -0.072, 18.908], [-0.02, 2.582, 21.472], [8.444, 10.021, 16.771], [5.437, 0.856, 18.861], [1.225, 3.592, 15.068], [5.228, 1.168, 20.991], [3.477, 6.466, 22.922], [-0.014, 2.169, 19.448], [-0.036, 7.177, 19.379], [5.407, 2.514, 17.721], [1.734, 8.953, 21.163], [5.296, 6.321, 18.869], [6.934, 7.587, 19.242], [6.98, 4.027, 22.996], [8.879, 4.9, 17.561], [3.476, 4.024, 22.997], [-0.017, 7.837, 21.443], [5.228, 5.175, 22.561], [8.728, 3.694, 21.18], [9.321, 4.396, 12.514], [3.486, 9.263, 22.981], [8.733, -0.088, 22.569], [-0.062, 9.318, 16.849], [5.228, 3.695, 21.185], [-0.018, 4.027, 22.99], [6.982, 7.833, 21.447], [1.779, 5.515, 14.639], [-0.021, 6.467, 22.915], [5.225, 6.422, 20.969], [3.075, 2.513, 19.198], [8.6, 6.52, 18.793], [5.237, 8.951, 21.166], [1.732, 6.426, 20.965], [1.891, -0.103, 17.001], [3.505, 3.467, 16.331], [6.977, 1.209, 22.953], [-0.016, 9.264, 22.981], [-0.018, 1.208, 22.942], [8.748, 0.94, 18.894], [3.484, 7.834, 21.445], [6.977, 6.467, 22.924], [7.219, 3.599, 17.81], [3.538, 7.67, 19.244], [6.904, 5.106, 19.099], [8.781, 2.337, 17.389], [8.724, 6.423, 20.966], [6.986, 9.264, 22.986], [7.091, -0.101, 19.157], [3.515, 5.15, 18.762], [-0.097, 10.199, 18.668], [1.731, 5.175, 22.554], [5.437, 5.089, 16.938], [6.977, 2.58, 21.478], [1.22, 4.737, 17.902], [6.829, 9.816, 15.722], [8.729, 5.174, 22.556], [-0.02, 5.654, 15.53], [9.246, 7.544, 17.109], [5.235, -0.088, 22.57], [1.736, 1.17, 20.99], [10.275, 3.73, 16.585], [8.732, 8.952, 21.164], [1.735, -0.087, 22.567], [3.736, 9.331, 15.257], [1.589, 1.005, 18.871], [3.498, 9.107, 17.37], [1.634, 7.986, 17.39], [5.57, 0.865, 14.614], [9.795, 6.962, 15.812], [5.037, 3.45, 16.527], [9.642, 1.484, 14.438], [3.86, 0.276, 14.355], [6.426, 3.3, 15.682], [2.699, 3.062, 14.973], [10.244, 1.513, 12.808], [1.332, 2.285, 17.214], [6.846, 2.192, 14.454], [10.269, 8.234, 14.956], [7.016, 3.062, 12.98], [1.59, 1.124, 16.052], [7.159, 2.393, 19.409], [0.626, 9.563, 12.823], [7.962, 0.772, 14.456], [2.688, 1.469, 14.878], [0.158, 0.557, 15.494], [2.724, 3.718, 17.941], [4.933, 7.481, 17.057]]}, "run_times": ["melt and quench of 2 cells with the learned potential PET-MAD, 64 runs (164 atoms): 3,076 to 6,267 s each on 4 vCPUs (AMD EPYC).", "r²SCAN relaxation, 128 runs (164 atoms): 103 to 547 s each on 16 vCPUs (AMD EPYC, Intel Xeon).", "HSE06 single point, 4 runs (164 atoms): 415 to 1,285 s each on 16 vCPUs (AMD EPYC, Intel Xeon)."]}